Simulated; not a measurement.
{"formula": "Ba2Cu2P2Te2O13", "space_group": "C2/c", "property": "pair of antisites", "of": {"defect": "Cu and Te on each other's sites", "charge": 0}, "method": {"name": "r²SCAN supercell, relaxed in a fixed cell", "program": "dft", "known_error": "It wasn't checked against measurement; in our tests larger cells changed it by up to 0.52 eV, and may change it by more where the two atoms aren't neighbours or leave their sites."}, "notes": ["Two nearby atoms of unlike elements, from among Ba, Cu and Te, were exchanged in a ferrimagnetic supercell of 126 atoms that repeats every 11.8 Å, and all atoms were relaxed in the fixed cell.", "Only the neutral defect was calculated, though in a crystal with a gap a charged one may cost less.", "An element's sites are numbered in the order in which the structure lists them.", "The values leave out spin–orbit coupling.", "The remaining notes are on the crystal's structure and ground state.", "r²SCAN can choose the wrong magnetic order, or give one to a crystal that really has none."], "caution": "The crystal's structure or ground state is in some doubt; see the notes after the results.", "structure": {"cell": {"a": 17.657, "b": 7.375, "c": 9.192, "beta": 99.95}, "sites": [["Ba", "8f", 0.1439, 0.1304, 0.6069], ["Cu", "4c", 0.25, 0.25, 0], ["Cu", "4e", 0, 0.1923, 0.25], ["P", "8f", 0.1637, 0.3325, 0.2676], ["Te", "8f", 0.0587, 0.3459, 0.9293], ["O", "4e", 0, 0.7821, 0.25], ["O", "8f", 0.0001, 0.2074, 0.46], ["O", "8f", 0.1109, 0.1679, 0.2879], ["O", "8f", 0.1155, 0.4705, 0.1627], ["O", "8f", 0.1413, 0.1878, 0.9297], ["O", "8f", 0.1962, 0.4131, 0.4177], ["O", "8f", 0.2316, 0.2573, 0.1993]], "relaxed_in": "r²SCAN", "starting_structure": "a measured one from the Crystallography Open Database"}, "values": {"energy_to_exchange_two_nearby_atoms_eV": 2.7}, "ground_state": {"method": "r²SCAN", "program": "dft", "energy_above_hull_meV_per_atom": 0, "magnetic_order": "ferrimagnetic"}, "notes_on_the_results": {"notes": ["The cheapest pair is Cu2–Te (3.48 Å), whose exchange takes 2.70 eV.", "The mean distance to the atoms that were nearest to each site goes from 1.94 to 2.00 Å with Te on Cu2's site (4 O, which end at 1.85 to 2.08 Å) and from 1.92 to 1.96 Å with Cu on Te's site (3 O, which end at 1.84 to 2.03 Å). The distances that shorten by 0.4 Å or more, to under 3.6 Å, are 1 Cu–P from 3.34 to 2.92 Å, 1 O–Te from 3.48 to 2.95 Å, 1 Cu–O from 3.52 to 3.04 Å, 2 O–Te from 3.95 to 3.47 Å, 1 O–P from 3.75 to 3.28 Å, 1 O–O from 3.43 to 3.02 Å and 4 more, which may include new bonds. One O atom moves by 0.7 Å.", "The exchanged atoms' moments: Cu +0.6 μB, against −0.7 on its own site. Each is counted in a sphere whose size follows the atom's shortest bond, so part of a change can come from that. It has a net moment of 2.00 μB. The crystal's gap in r²SCAN is 1.68 eV, and the swap leaves 2.0 electrons in it, about 0.5 eV above the valence band. Further filled levels lie up to about 0.1 eV above the valence band.", "A learned potential (PET-OMat) gave DFT its first guesses. It also pushed the atoms around this pair to look for other minima, and the lowest that it reached in that way led DFT to the same energy as another starting structure. Also relaxed: Cu1–Te (3.40 Å) from its first guess, 0.14 eV higher; Cu1–Te (3.40 Å) from a pushed guess, 0.25 eV higher; Cu2–Te (3.85 Å), 1.20 eV higher. Further pairs were relaxed only with that potential, which puts Ba–Cu2 (3.81 Å), Ba–Cu1 (3.87 Å), Ba–Cu2 (3.87 Å) and 4 more higher, though it can misrank them, but can't rule out Ba–Cu1 (3.60 Å).", "The remaining notes are on the crystal's structure and ground state.", "Its opposed Cu moments are equal, as in an antiferromagnet, and it counts as ferrimagnetic only because no symmetry relates their sites.", "Without a U, the gap in r²SCAN of a compound with moments on an open d shell can be several times too narrow."]}, "run_times": {"this_property": ["The learned potential PET-OMat, relaxations of a supercell with an antisite pair (126 atoms, 11 defect positions): 4.3 min on 16 vCPUs (Intel Xeon).", "r²SCAN relaxation in a fixed cell, 8 runs (126 atoms, 4 k-points, spin-polarised): from 2.6 min (8 steps) to 8.4 min (12 steps) on 16 vCPUs (Intel Xeon), summing to 41 min.", "r²SCAN single point, 9 runs (spin-polarised): from 45 s (42 atoms, 12 k-points) to 4.3 min (126 atoms, 12 k-points) on 16 vCPUs (Intel Xeon), summing to 18 min.", "Together these used 17 vCPU-hours.", "Its runs, timed or not, include those on the perfect crystal."]}}